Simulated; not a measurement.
{"formula": "VRhPdAu", "space_group": "P4mm", "property": "magnetic moments under pressure", "method": {"name": "r²SCAN, from cells of slightly less and more volume with the shape and atoms relaxed, at 0 K", "program": "dft", "known_error": "In our tests of r²SCAN on three strongly magnetic metals, the net moment's fall with pressure was within 12% of the measured one in two of them, but three times too small in YFe₂, and in 29 crystals whose d ln m/d ln V was 1 or more, another meta-GGA found no magnetic order in half, and typically differed by a factor of two in the rest."}, "notes": ["The values leave out spin–orbit coupling.", "The remaining notes are on the crystal's structure and ground state.", "r²SCAN can give a metal moments that are too large, or that the real one lacks, and can choose the wrong order."], "caution": "The crystal's structure or ground state is in some doubt; see the notes after the results.", "values": {"log_moment_slope_with_log_volume": 2.12, "hydrostatic_bulk_modulus_GPa": 182}, "structure": {"cell": {"a": 2.794, "c": 7.676}, "sites": [["V", "1a", 0, 0, 0], ["Rh", "1b", 0.5, 0.5, 0.2061], ["Pd", "1b", 0.5, 0.5, 0.7611], ["Au", "1a", 0, 0, 0.4851]], "relaxed_in": "r²SCAN", "starting_structure": "a calculated one from the Alexandria database"}, "ground_state": {"method": "r²SCAN", "program": "dft", "energy_above_hull_meV_per_atom": 48, "magnetic_order": "antiferromagnetic", "kind_of_order_is_decided_in_this_method": false}, "notes_on_the_results": {"notes": ["With 2% less and more volume (steps of 0.02 in ln V), and the shape and atoms relaxed, in the same magnetic order, the pressure changes by +3.85 and −3.43 GPa, which is a bulk modulus of 182 GPa. Each 1% of volume changes a by 0.31% and c by 0.38%.", "The integral of the spin density's size, which is 0.35 μB per atom, changes by −4.20% when squeezed and by +4.27% when stretched, so d ln m/d ln V is 2.12.", "The remaining notes are on the crystal's structure and ground state.", "The magnetic order is undecided, since the lowest states are too close to rank with confidence."]}, "run_times": {"this_property": ["r²SCAN relaxation in a fixed cell, 7 runs (8 atoms, 784 k-points, spin-polarised): from 12 s to 24 s (both of those: 1 step) on 16 vCPUs, summing to 2.2 min."]}}